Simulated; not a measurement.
{"material": "CuZn(110) on MoN(10−11) (δ-MoN structure)", "family": "metal films on conducting carbides and nitrides", "design": {"metal": "CuZn(110)", "substrate": "MoN(10-11)"}, "interface": "CuZn(110) on MoN(10−11) (δ-MoN structure)", "metal_structure": "caesium chloride", "model": "A clean film on a clean face, at 0 K. It is strained to a common cell with at least six of its atoms to a layer, and never to a smaller one or a multiple of that, even where the two lattices match, so it usually meets the face at many different sites. The work of adhesion is the work to part them, or twice the metal's surface energy if that is less. The contact angle follows from it by the Young–Dupré equation.", "method": "r²SCAN+rVV10 with PAW at 450 eV, in the DFT code. The learned potential PET-MAD searched for the face's reconstruction and the film's placing, and DFT relaxed the lowest that it found, with the ceramic's lower half held and the film's outer layers rigid. There is no dipole correction. Each material's crystal and surface energy, and an insulator's band edges, were calculated once beforehand, and aren't among this design's timed runs.", "check_against_measurements": {"summary": "The work of adhesion was compared with published wetting, mostly read at second hand (Samsonov 1980, Xiao 1996, Nicholas 1998, Frage 2002, and others). Nearly all is of liquid drops, whose works were divided by 0.78, the median ratio of the liquids' measured tensions to the calculated surface energies. Only six pairs on these crystals were scored, too few for a verdict. Changes between Ag, Cu, Co and Ni on TiN were 0.89 J/m² off, against 1.68 for predicting none. The one change of substrate was 2.7 J/m² off, against a single doubtful angle for Co on ZrN, so the least change is supported only for a change of metal. On TiN and TiC, Ag, Cu, Co and Sn came out 0.5 to 1.2 J/m² too high. Pairs that reacted in the laboratory or were disputed were left out, though some are allowed here, such as Co on TiC. The angle was not scored, and the height is unchecked. Those six are all on the rock salt structure. Two that were found later, Cu on Mo₂C and Ag on Ti₂SnC, were missed by 0.1 and 0.2 J/m². The second was calculated to wet fully, so its value is just twice silver's surface energy. The other structures are unchecked, as are films of Sb, Bi and compounds.", "properties": {"work of adhesion": {"bar": "missed, with an error in a change of 1.30 J/m² where at most 0.45 was allowed, on 4 independent changes where 8 were needed", "least_change_taken_as_resolved": "1.5 J/m²"}}}, "known_limit": "The work to part is the strained film's, while the metal's surface energy is the unstrained one. The contact angle, the cap on the work of adhesion and any interface energy therefore mix the two, and may be biased where the strain changes the film's area by over 5%, as it does in this cell. The size of that bias wasn't calculated.", "warnings": ["To fit the cell, the film is strained by over 7% in one direction, far more than a thick film would hold. The work to part is that strained film's, while the metal's surface energy, which sets the contact angle and caps the work of adhesion, is the unstrained one.", "The film is perfectly ordered, and none of its elements is let gather at a face. Its contact angle is only formal."], "work_of_adhesion_J_per_m2": 2.96, "work_to_part_J_per_m2": 2.96, "work_to_part_before_sides_relax_J_per_m2": 3.16, "work_to_part_by_PET_MAD_J_per_m2": 2.39, "given_back_as_sides_relax_J_per_m2": {"film": 0.08, "ceramic": 0.12}, "contact_angle_degrees": 33, "metal_surface_energy_J_per_m2": 1.61, "ceramic_surface_energy_mean_of_both_faces_J_per_m2": 2.66, "first_layer_above_highest_ceramic_atom_angstrom": 2.05, "first_layer_to_nearest_ceramic_atom": {"Cu–N": {"least_angstrom": 3.24, "mean_angstrom": 3.37, "film_atoms": 4, "film_atoms_near_the_least": 4, "near_means_within_angstrom": 0.35}, "Cu–Mo": {"least_angstrom": 2.82, "mean_angstrom": 2.85, "film_atoms": 4, "film_atoms_near_the_least": 4, "near_means_within_angstrom": 0.35}, "Zn–N": {"least_angstrom": 2.0, "mean_angstrom": 2.07, "film_atoms": 4, "film_atoms_near_the_least": 4, "near_means_within_angstrom": 0.35}, "Zn–Mo": {"least_angstrom": 2.8, "mean_angstrom": 2.84, "film_atoms": 4, "film_atoms_near_the_least": 4, "near_means_within_angstrom": 0.35}}, "in_the_top_angstrom_of_a_cell_of_the_bare_face": "4 N and 4 Mo", "area_angstrom2": 42.9, "film_principal_strains": [-0.0153, -0.0875], "angle_as_laid_between_film_shortest_in_plane_bond_and_face_shortest_repeat_degrees": 52.7, "k_mesh": [5, 4, 1], "crystals": ["MoN is indexed in P63mc, with a = 5.723 Å, c = 5.630 Å, as DFT relaxed it. It started from the Crystallography Open Database's entry 1532798, which PET-MAD relaxed first.", "CuZn is indexed in Pm-3m, with a = 2.906 Å, as DFT relaxed it. It started from the Crystallography Open Database's entry 9008814, which PET-MAD relaxed first."], "structure_relaxed_by_PET_MAD": {"cell_angstrom": [[-2.04, 5.347, 0.0], [-8.028, 0.0, 0.0], [0.0, 0.0, 29.47]], "elements": ["N", "N", "Mo", "Mo", "Mo", "Mo", "N", "N", "N", "N", "Mo", "Mo", "Mo", "Mo", "N", "N", "N", "N", "Mo", "Mo", "Mo", "Mo", "N", "N", "N", "N", "Mo", "Mo", "Mo", "Mo", "N", "N", "N", "N", "Mo", "Mo", "Mo", "Mo", "N", "N", "N", "N", "Mo", "Mo", "Mo", "Mo", "N", "N", "Zn", "Zn", "Zn", "Zn", "Cu", "Cu", "Cu", "Cu", "Zn", "Zn", "Zn", "Zn", "Cu", "Cu", "Cu", "Cu", "Zn", "Zn", "Zn", "Zn", "Cu", "Cu", "Cu", "Cu", "Zn", "Zn", "Zn", "Zn", "Cu", "Cu", "Cu", "Cu"], "positions_angstrom": [[-5.031, 4.206, 5.5], [-4.025, 1.526, 5.52], [-1.941, 2.321, 5.948], [-6.871, 5.025, 5.96], [-5.856, 2.369, 5.959], [-2.977, 4.99, 5.964], [-6.966, 0.403, 6.04], [-7.997, 3.076, 6.036], [-1.997, 0.79, 7.403], [-3.0, 3.429, 7.4], [-5.073, 4.184, 7.582], [-9.062, 4.22, 7.509], [-8.029, 1.51, 7.502], [-4.049, 1.525, 7.6], [-6.006, 2.297, 8.037], [-7.023, 4.98, 8.037], [-8.805, 2.761, 9.15], [-7.881, 0.061, 9.165], [-5.819, 0.828, 9.644], [-2.784, 3.406, 9.602], [-1.848, 0.952, 9.602], [-6.798, 3.532, 9.653], [-4.776, 4.304, 9.768], [-3.882, 1.582, 9.885], [-7.952, 4.616, 11.141], [-6.905, 1.964, 11.13], [-8.957, 2.667, 11.316], [-4.932, 2.78, 11.302], [-5.917, 5.332, 11.301], [-7.982, 0.068, 11.295], [-1.918, 0.802, 11.792], [-2.9, 3.49, 11.777], [-4.695, 1.272, 12.889], [-5.752, 3.93, 12.945], [-3.726, 4.677, 13.468], [-6.682, 2.002, 13.339], [-7.742, 4.75, 13.334], [-2.714, 2.051, 13.466], [-8.737, 2.792, 13.537], [-7.745, 0.112, 13.545], [-3.8, 3.146, 14.896], [-2.742, 0.487, 14.884], [-4.862, 1.149, 15.074], [-0.759, 1.25, 15.062], [-1.788, 3.908, 15.067], [-5.935, 3.925, 15.08], [-7.828, 4.67, 15.391], [-6.748, 2.023, 15.385], [-12.746, 5.857, 17.005], [-13.769, 8.536, 17.003], [-17.191, 7.228, 17.342], [-18.218, 9.899, 17.362], [-10.504, 5.188, 17.642], [-11.523, 7.854, 17.638], [-14.862, 6.582, 17.905], [-15.885, 9.261, 17.91], [-10.916, 6.563, 19.826], [-11.932, 9.237, 19.822], [-15.455, 7.892, 19.932], [-14.44, 5.218, 19.936], [-14.193, 9.908, 19.56], [-13.172, 7.232, 19.554], [-16.698, 5.893, 19.453], [-17.713, 8.558, 19.456], [-12.675, 5.891, 21.915], [-13.696, 8.564, 21.915], [-17.2, 7.228, 21.915], [-18.22, 9.901, 21.915], [-10.413, 5.222, 21.915], [-11.433, 7.896, 21.915], [-14.938, 6.559, 21.915], [-15.958, 9.233, 21.915], [-10.923, 6.559, 23.97], [-11.944, 9.233, 23.97], [-15.448, 7.896, 23.97], [-14.428, 5.222, 23.97], [-14.206, 9.901, 23.97], [-13.186, 7.228, 23.97], [-16.69, 5.891, 23.97], [-17.71, 8.564, 23.97]]}, "structure_relaxed_by_DFT": {"cell_angstrom": [[-2.04, 5.347, 0.0], [-8.028, 0.0, 0.0], [0.0, 0.0, 29.47]], "elements": ["N", "N", "Mo", "Mo", "Mo", "Mo", "N", "N", "N", "N", "Mo", "Mo", "Mo", "Mo", "N", "N", "N", "N", "Mo", "Mo", "Mo", "Mo", "N", "N", "N", "N", "Mo", "Mo", "Mo", "Mo", "N", "N", "N", "N", "Mo", "Mo", "Mo", "Mo", "N", "N", "N", "N", "Mo", "Mo", "Mo", "Mo", "N", "N", "Zn", "Zn", "Zn", "Zn", "Cu", "Cu", "Cu", "Cu", "Zn", "Zn", "Zn", "Zn", "Cu", "Cu", "Cu", "Cu", "Zn", "Zn", "Zn", "Zn", "Cu", "Cu", "Cu", "Cu", "Zn", "Zn", "Zn", "Zn", "Cu", "Cu", "Cu", "Cu"], "positions_angstrom": [[-5.031, 4.206, 5.5], [-4.025, 1.526, 5.52], [-1.941, 2.321, 5.948], [-6.871, 5.025, 5.96], [-5.856, 2.369, 5.959], [-2.977, 4.99, 5.964], [-6.966, 0.403, 6.04], [-7.997, 3.076, 6.036], [-1.997, 0.79, 7.403], [-3.0, 3.429, 7.4], [-5.073, 4.184, 7.582], [-9.062, 4.22, 7.509], [-8.029, 1.51, 7.502], [-4.049, 1.525, 7.6], [-6.006, 2.297, 8.037], [-7.023, 4.98, 8.037], [-8.805, 2.761, 9.15], [-7.881, 0.061, 9.165], [-5.819, 0.828, 9.644], [-2.784, 3.406, 9.602], [-1.848, 0.952, 9.602], [-6.798, 3.532, 9.653], [-4.776, 4.304, 9.768], [-3.882, 1.582, 9.885], [-7.955, 4.608, 11.116], [-6.888, 1.972, 11.122], [-8.917, 2.638, 11.323], [-4.931, 2.792, 11.313], [-5.917, 5.323, 11.307], [-7.961, 0.097, 11.307], [-1.909, 0.801, 11.785], [-2.863, 3.491, 11.769], [-4.701, 1.267, 12.862], [-5.764, 3.923, 12.929], [-3.69, 4.693, 13.437], [-6.681, 1.972, 13.32], [-7.75, 4.769, 13.316], [-2.672, 2.047, 13.456], [-8.722, 2.784, 13.532], [-7.739, 0.112, 13.517], [-3.791, 3.144, 14.841], [-2.75, 0.467, 14.835], [-4.881, 1.166, 15.02], [-0.739, 1.252, 15.072], [-1.755, 3.908, 15.066], [-5.916, 3.886, 15.014], [-7.788, 4.677, 15.37], [-6.73, 2.012, 15.372], [-12.731, 5.856, 16.97], [-13.755, 8.544, 16.972], [-17.169, 7.234, 17.33], [-18.195, 9.906, 17.335], [-10.473, 5.197, 17.562], [-11.494, 7.864, 17.551], [-14.857, 6.579, 17.84], [-15.881, 9.26, 17.852], [-10.896, 6.566, 19.733], [-11.914, 9.237, 19.73], [-15.414, 7.9, 19.861], [-14.397, 5.232, 19.865], [-14.163, 9.913, 19.466], [-13.142, 7.24, 19.45], [-16.666, 5.895, 19.452], [-17.684, 8.568, 19.449], [-12.655, 5.894, 21.831], [-13.675, 8.568, 21.831], [-17.179, 7.231, 21.831], [-18.199, 9.905, 21.831], [-10.393, 5.226, 21.831], [-11.413, 7.9, 21.831], [-14.917, 6.563, 21.831], [-15.937, 9.236, 21.831], [-10.903, 6.563, 23.886], [-11.923, 9.236, 23.886], [-15.427, 7.9, 23.886], [-14.407, 5.226, 23.886], [-14.185, 9.905, 23.886], [-13.165, 7.231, 23.886], [-16.669, 5.894, 23.886], [-17.689, 8.568, 23.886]]}, "run_times": ["search of a film's placings with PET-MAD (80 atoms): 44 s on 16 vCPUs (AMD EPYC).", "r²SCAN+rVV10 relaxation of a slab, 5 runs (32 to 80 atoms): 54 to 280 s each on 16 vCPUs (AMD EPYC, Intel Xeon)."]}